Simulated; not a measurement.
{"formula": "KCmS2", "space_group": "R-3m", "property": "magnetic ordering temperature, exchange couplings and magnons", "method": {"name": "r²SCAN+rVV10 fit to collinear orders' energies, with a classical Monte Carlo", "program": "The DFT code and UppASD 6.0.2", "known_error": "Our tests had too few crystals with such spins to give its error."}, "notes": ["These values belong to the calculated collinear order, which may well not be the real one, and another order would have others.", "The couplings are from the energies of collinear orders, with the relaxed crystal held. 14 runs were made, in cells of up to 16 atoms. The k-meshes have 24 to 49 points.", "The Curie–Weiss temperature is much rougher than an ordering temperature, and can have the wrong sign where couplings compete.", "With the same couplings, quantum spins S would have mean-field and Curie–Weiss temperatures (S + 1)/S times as large as these classical ones.", "The remaining notes are on the crystal's structure and ground state.", "Nearly all the compounds of Cm from which the hull is built are copies of like elements' compounds, so a missing competing phase is likelier than usual.", "A non-collinear magnetic order, of which none was calculated, may be lower.", "The gap in r²SCAN+rVV10 is typically 20 to 30% too narrow, by our tests.", "With spin–orbit coupling a gap in r²SCAN+rVV10 is usually too narrow, so it needn't be nearer the real one than the gap without.", "r²SCAN+rVV10 can choose the wrong magnetic order, or give one to a crystal that really has none."], "caution": "Some of these results are doubtful; see the notes after them.", "structure": {"cell": {"a": 4.11, "c": 21.824}, "sites": [["K", "3a", 0, 0, 0], ["Cm", "3b", 0, 0, 0.5], ["S", "6c", 0, 0, 0.236]], "relaxed_in": "r²SCAN+rVV10", "starting_structure": "a calculated one, made by putting other elements into a structure from the Materials Project or the Crystallography Open Database, with its cell estimated from like compounds, by learned potentials and a fit to DFT's volumes"}, "values": {"neel_temperature_K": null}, "ground_state": {"method": "r²SCAN+rVV10", "program": "dft", "energy_above_hull_meV_per_atom": 0, "magnetic_order": "antiferromagnetic"}, "notes_on_the_results": {"notes": ["Because of the f moments of Cm, none of the figures below is given as a value.", "They are fitted to E = −Σ J e·e over pairs of unit vectors, so a positive J favours parallel spins. There are 4 couplings, out to 8.2 Å, which take in those of longer bonds. The fit misses the energies by 0.02 meV per spin, where those energies span 9.9 meV per spin. The spins are Cm 7.0 μB, by the orders' net moments. Spin–orbit coupling is left out, and the functional describes the f moments of Cm badly, so what follows may be far from the truth.", "The chief couplings in meV, each with the first atom's number of such neighbours and how their spins lie: Cm–Cm −2.40 (6 at 4.11 Å, 67% opposed), −0.05 (6 at 7.12 Å, 67% opposed), −0.01 (6 at 7.65 Å, 67% opposed), −0.05 (6 at 8.22 Å, parallel).", "All of one atom's couplings add up to: Cm +4.60 meV. In such a sum each counts as positive where it favours this order. In the model, parallel spins lie 9.8 meV per spin above this order, with the structure held.", "Cooled in UppASD, the model ends in a spiral or canted state, 1.2 meV per spin below this order. That gain is 34.6% of the cooled state's energy. In that state the Cm–Cm pairs at 4.11 Å that are parallel in this order have a mean cosine of −0.50, and the Cm–Cm pairs at 4.11 Å that are opposed in this order have a mean cosine of −0.50.", "In a classical Monte Carlo (UppASD) the cooled state orders at 8.3 K, against 27 K in mean field. That state isn't the collinear order that was calculated. In one direction its order has next to no stiffness, since its layers or chains are hardly coupled or since couplings cancel, and a lone layer or chain of such spins never quite orders. So the Monte Carlo's figure is only an estimate: the temperature at which the order spreads across the finite sample that was simulated, or across one of its layers. Whether and where the real crystal orders would depend on its anisotropy and on quantum fluctuations, which are left out. The Curie–Weiss temperature is −58 K for these classical spins."]}, "run_times": {"this_property": ["r²SCAN+rVV10 single point, 14 runs (spin-polarised): from 32 s (8 atoms, 48 k-points) to 3.6 min (16 atoms, 24 k-points) on 4 vCPUs (Intel Xeon), summing to 20 min.", "UppASD, classical Heisenberg Monte Carlo temperature scan with the model's ground state (2 spins and 24 couplings per cell, supercells of some thousands of spins): 60 s on 16 vCPUs (AMD EPYC).", "Together these used 97 vCPU-minutes."]}}